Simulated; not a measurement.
{"material": "amorphous Al₆₅Na₃₅ oxide", "family": "silicate glasses and oxynitrides", "design": {"base": "Al", "second": "Na", "second_percent": 35, "third": null, "third_percent": 0, "fourth": null, "fourth_percent": 0, "nitrogen": 0}, "nominal_atomic_percent": {"Al": 30.23, "Na": 16.28, "O": 53.49}, "method": "One cell of this glass, which learned potentials quenched from the melt and DFT then relaxed. One cell's values scatter about the glass's. Springs kept the hot anions from pairing. So fast a quench leaves more disorder than a real glass has, and the composition may really crystallise or unmix. VASP then calculated the cells in r²SCAN+rVV10 at one k-point, without spin. A cell counts as relaxed if no force is over 0.15 eV/Å. A learned potential proposes how the ions follow a strain or a field, and directions in which it slides are pinned. That can leave one cell's modulus a fifth too high. The moduli are Voigt's averages, an upper bound. Neighbours are counted within 1.32 times the cation's usual distance to its three nearest anions, and their means are over the cations. The mean bond length averages each kind of bond's median. The formation energy is from the elements' crystals and molecules, whose runs had their own cutoff and k-meshes, with no correction. The electrons' responses are plain r²SCAN's. The spectrum is of independent electrons on a finer mesh, with the empty bands raised by HSE06's shift. Tauc's line is fitted where α is 30,000 to 200,000 per cm, and no gap is given where it ends well below the cells' lowest transitions. The index is at 633 nm, from ε∞ in a finite field, with that spectrum's dispersion.", "check_against_measurements": {"summary": "Against measurements on dense films and bulk glasses of oxides and oxynitrides, this method's mean error, and its root-mean-square error in a change, were: density 1% low and 5% (45 cases); Young's modulus 18% low and 21% (29 cases); index 1% high and 3% (34 cases); dielectric constant κ 3% low and 37% (76 cases); Tauc gap 13% low and 23% (31 cases, and 1 with no value). Over amorphous materials of all sorts, they were 1% high and 2% for 50 bond lengths, and 1% high and 13% for 53 coordination numbers. No formation energy or thermal conductivity was compared.", "properties": {"density": {"bar": "met", "least_change_taken_as_resolved": "12%"}, "Young's modulus": {"bar": "missed, with an error in a change of 21% (23% among films), against a bar of 11% and 64% for predicting no change", "least_change_taken_as_resolved": "26%"}, "refractive index": {"bar": "missed, with an error in a change of 4.1% among films, against a bar of 3.5% and 19% for predicting no change", "least_change_taken_as_resolved": "7%"}, "dielectric constant κ": {"bar": "missed, with an error in a change of 37% (45% among films), against a bar of 15% and 90% for predicting no change", "least_change_taken_as_resolved": "57%"}, "Tauc gap": {"bar": "missed, with an error in a change of 23%, against a bar of 9% and 39% for predicting no change", "least_change_taken_as_resolved": "26%"}, "mean bond length": {"bar": "missed, with an error in a change of 2.7% among films, against a bar of 2% and 22% for predicting no change", "least_change_taken_as_resolved": "4%"}, "mean coordination number": {"bar": "missed, with an error in a change of 13% (15% among films), against a bar of 10% and 69% for predicting no change", "least_change_taken_as_resolved": "17%"}}}, "atoms_in_the_cell": {"Al": 31, "Na": 17, "O": 55}, "density_g_per_cm3": 2.638, "youngs_modulus_gpa": 86.493, "mean_coordination": 4.521, "mean_bond_length_angstrom": 2.022, "formation_energy_ev_per_atom": -2.902, "bulk_modulus_gpa": 60.319, "shear_modulus_gpa": 34.295, "failures": [], "structure_from_the_learned_potential": {"cubic_cell_side_angstrom": 11.005, "positions_angstrom": {"Al": [[0.426, 2.289, 5.784], [7.724, 4.058, 2.887], [5.457, 5.578, 9.689], [10.179, 10.715, 7.152], [2.706, 5.292, 8.571], [5.087, 0.045, 9.075], [3.534, 1.238, 5.936], [6.532, 5.537, 6.877], [7.701, 10.201, 8.519], [8.085, 10.087, 2.254], [6.696, 0.47, 0.584], [7.656, 10.559, 5.332], [10.186, 2.801, 2.93], [11.004, 6.379, 9.084], [8.701, 6.891, 2.242], [7.982, 2.856, 5.555], [10.462, 10.822, 4.095], [8.096, 7.025, 9.037], [5.044, 9.758, 6.259], [2.915, 6.239, 3.765], [3.812, 7.195, 6.237], [9.481, 2.006, 8.38], [10.471, 9.253, 9.675], [5.302, 3.834, 4.504], [9.047, 1.958, 0.508], [0.923, 5.682, 6.204], [0.562, 0.146, 1.357], [3.424, 0.683, 0.31], [0.646, 5.604, 2.878], [3.481, 2.238, 8.813], [5.603, 2.694, 10.852]], "Na": [[9.437, 4.927, 7.123], [2.907, 3.91, 5.905], [0.857, 3.072, 10.578], [1.541, 0.19, 9.143], [0.515, 8.205, 1.279], [6.001, 7.412, 4.156], [2.786, 9.814, 3.463], [2.198, 2.316, 3.093], [3.042, 8.387, 9.318], [6.391, 8.589, 0.316], [3.225, 5.322, 0.554], [6.023, 2.588, 7.335], [5.65, 0.965, 3.594], [10.081, 4.858, 0.391], [9.51, 8.052, 6.476], [7.907, 4.059, 9.597], [1.889, 9.643, 6.484]], "O": [[10.314, 6.399, 2.121], [6.111, 4.689, 8.337], [10.628, 1.619, 4.262], [2.32, 0.404, 1.613], [6.35, 9.427, 5.137], [0.148, 10.322, 10.896], [0.199, 9.744, 8.167], [10.932, 6.563, 7.307], [9.745, 2.692, 9.981], [3.841, 6.25, 9.489], [2.028, 1.833, 5.362], [5.232, 4.355, 10.951], [1.197, 6.069, 4.511], [7.545, 5.811, 2.821], [3.208, 3.727, 8.09], [4.988, 1.352, 0.844], [6.201, 3.287, 3.115], [10.778, 1.46, 7.236], [0.445, 4.006, 6.167], [1.211, 5.168, 9.496], [7.259, 2.166, 10.99], [8.88, 3.383, 1.691], [3.927, 4.853, 4.042], [4.627, 2.5, 5.419], [7.87, 6.593, 7.321], [3.791, 10.426, 10.115], [8.723, 10.399, 3.875], [2.618, 1.901, 10.287], [6.674, 6.8, 10.036], [5.307, 6.404, 6.087], [7.331, 1.265, 5.36], [3.456, 0.879, 7.688], [0.329, 7.771, 10.051], [10.679, 1.691, 1.472], [8.523, 10.031, 6.775], [8.332, 8.443, 1.76], [6.731, 4.203, 5.64], [0.273, 10.114, 2.745], [3.901, 8.688, 7.113], [5.991, 10.455, 7.659], [3.466, 7.672, 4.545], [10.921, 10.198, 5.614], [2.136, 6.299, 2.186], [8.494, 0.325, 1.056], [9.36, 5.879, 9.535], [0.536, 3.905, 2.705], [6.58, 10.561, 10.029], [9.003, 0.376, 8.717], [5.169, 1.888, 9.281], [8.499, 2.958, 7.277], [2.547, 6.07, 6.914], [3.963, 10.727, 5.237], [8.898, 3.518, 4.17], [6.374, 10.373, 1.966], [8.681, 8.744, 9.21]]}}, "structure_relaxed_by_dft": {"cubic_cell_side_angstrom": 10.987, "positions_angstrom": {"Al": [[0.413, 2.29, 5.773], [7.714, 4.052, 2.882], [5.443, 5.573, 9.667], [10.162, 10.689, 7.155], [2.694, 5.275, 8.552], [5.073, 0.037, 9.057], [3.517, 1.241, 5.923], [6.527, 5.528, 6.858], [7.688, 10.186, 8.504], [8.069, 10.07, 2.257], [6.684, 0.471, 0.586], [7.636, 10.537, 5.333], [10.172, 2.804, 2.918], [10.983, 6.366, 9.076], [8.688, 6.883, 2.223], [7.972, 2.857, 5.544], [10.437, 10.798, 4.092], [8.086, 7.014, 9.009], [5.023, 9.745, 6.245], [2.912, 6.242, 3.758], [3.797, 7.19, 6.242], [9.475, 2.005, 8.368], [10.459, 9.232, 9.671], [5.295, 3.819, 4.479], [9.034, 1.959, 0.507], [0.914, 5.681, 6.191], [0.558, 0.146, 1.361], [3.42, 0.675, 0.326], [0.66, 5.598, 2.857], [3.474, 2.231, 8.798], [5.595, 2.692, 10.838]], "Na": [[9.422, 4.924, 7.124], [2.892, 3.913, 5.87], [0.86, 3.065, 10.592], [1.551, 0.179, 9.143], [0.546, 8.192, 1.283], [5.979, 7.403, 4.157], [2.723, 9.787, 3.486], [2.195, 2.308, 3.081], [3.012, 8.372, 9.308], [6.455, 8.583, 0.289], [3.216, 5.307, 0.546], [6.008, 2.59, 7.321], [5.619, 0.933, 3.582], [10.089, 4.838, 0.38], [9.499, 8.032, 6.417], [7.895, 4.048, 9.581], [1.89, 9.654, 6.484]], "O": [[10.299, 6.39, 2.112], [6.112, 4.679, 8.321], [10.603, 1.615, 4.252], [2.315, 0.401, 1.629], [6.326, 9.415, 5.123], [0.154, 10.314, 10.878], [0.208, 9.719, 8.163], [10.914, 6.564, 7.299], [9.736, 2.692, 9.97], [3.825, 6.238, 9.466], [2.015, 1.845, 5.347], [5.208, 4.35, 10.926], [1.194, 6.049, 4.498], [7.538, 5.811, 2.833], [3.194, 3.713, 8.06], [4.986, 1.347, 0.849], [6.205, 3.252, 3.107], [10.764, 1.452, 7.221], [0.423, 4.006, 6.161], [1.201, 5.145, 9.482], [7.252, 2.163, 10.963], [8.866, 3.386, 1.682], [3.929, 4.856, 4.036], [4.614, 2.495, 5.406], [7.872, 6.582, 7.291], [3.781, 10.406, 10.107], [8.701, 10.368, 3.879], [2.623, 1.901, 10.283], [6.662, 6.791, 10.005], [5.298, 6.415, 6.101], [7.323, 1.264, 5.354], [3.444, 0.867, 7.677], [0.33, 7.75, 10.052], [10.661, 1.689, 1.473], [8.506, 10.0, 6.771], [8.344, 8.439, 1.738], [6.716, 4.197, 5.62], [0.268, 10.092, 2.744], [3.887, 8.684, 7.118], [5.98, 10.438, 7.64], [3.453, 7.674, 4.553], [10.902, 10.179, 5.613], [2.144, 6.313, 2.175], [8.478, 0.337, 1.075], [9.34, 5.86, 9.514], [0.545, 3.9, 2.661], [6.575, 10.548, 10.007], [8.998, 0.374, 8.7], [5.159, 1.879, 9.268], [8.489, 2.957, 7.265], [2.535, 6.055, 6.899], [3.936, 10.709, 5.225], [8.891, 3.515, 4.162], [6.359, 10.338, 1.955], [8.672, 8.73, 9.207]]}}, "run_times": ["melt and quench on the learned potential PET-MAD-S 1.6 (with VASP's single points, to correct its pressure), 6 runs (99 to 103 atoms): 2,953 to 6,642 s each on 4 vCPUs (AMD EPYC, Intel Xeon).", "r²SCAN+rVV10 relaxation in VASP, 6 runs (99 to 103 atoms): 349 to 811 s each on 16 vCPUs (AMD EPYC, Intel Xeon).", "r²SCAN response to a field in VASP, 4 runs (99 atoms): 494 to 1,934 s each on 16 vCPUs (AMD EPYC, Intel Xeon).", "r²SCAN+rVV10 force constants in VASP, 4 runs (99 atoms): 808 to 1,198 s each on 16 vCPUs (AMD EPYC, Intel Xeon).", "r²SCAN+rVV10 elastic constants in VASP, 6 runs (99 to 103 atoms): 1,316 to 1,659 s each on 16 vCPUs (AMD EPYC, Intel Xeon).", "HSE06 levels in VASP, 4 runs (99 atoms): 97 to 137 s each on 16 vCPUs (AMD EPYC, Intel Xeon).", "r²SCAN optical spectrum in VASP, 4 runs (99 atoms): 401 to 613 s each on 16 vCPUs (AMD EPYC, Intel Xeon)."]}